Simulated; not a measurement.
{"formula": "CrMnRh4Al2", "space_group": "P4/mmm", "property": "altermagnetism and spin splitting", "method": {"name": "r²SCAN", "program": "dft", "known_error": "Its classing of a given order agreed with a second analysis for all 137 antiferromagnets in our tests, so it is as sure as the calculated order and structure."}, "notes": ["In the calculated order, spins are opposed in all of the Cr–Cr pairs at 4.24 Å and in none of the Mn–Mn pairs at 4.24 Å. The real crystal's pattern can be another.", "The remaining notes are on the crystal's structure and ground state.", "r²SCAN puts the magnetic metals Cr, Fe and Co too low in energy beside many of their compounds, so one that has been made can seem unstable, most of all where that element is among its competing phases.", "r²SCAN can give a metal moments that are too large, or that the real one lacks, and can choose the wrong order."], "caution": "The crystal's structure or ground state is in some doubt; see the notes after the results.", "structure": {"cell": {"a": 4.24, "c": 6.026}, "sites": [["Cr", "1a", 0, 0, 0], ["Mn", "1d", 0.5, 0.5, 0.5], ["Rh", "4i", 0, 0.5, 0.2461], ["Al", "1b", 0, 0, 0.5], ["Al", "1c", 0.5, 0.5, 0]], "relaxed_in": "r²SCAN", "starting_structure": "a calculated one from the Open Quantum Materials Database"}, "values": {"is_altermagnet": false, "largest_spin_moment_within_a_sphere_μB": 3.91}, "ground_state": {"method": "r²SCAN", "program": "dft", "energy_above_hull_meV_per_atom": 9, "magnetic_order": "antiferromagnetic"}, "notes_on_the_results": {"notes": ["It isn't an altermagnet, since a translation takes one spin's atoms to the other's, which makes the two spins' bands the same at every k-point. None of the orders that were searched is one.", "The remaining notes are on the crystal's structure and ground state.", "In its magnetic order, a distortion shifts atoms by up to 0.02 Å, which is averaged out in the structure that is given."]}}